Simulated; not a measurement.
{"formula": "Ta2RuRh", "space_group": "C2/m", "property": "relaxed structure and formation energy", "method": {"name": "r²SCAN", "program": "dft", "known_error": "On alloys and other crystals with few anions or none in our tests, it missed measured formation enthalpies by 0.05 eV per atom and volumes by 1.5% on average. Its competing phases and elements may have used any of our builds. Put on one zero, their energies agreed within 0.13 meV per atom in nine of ten, but about one magnetic run in fifty ended in another state."}, "notes": ["A learned potential took the relaxation's first steps, and DFT finished it. No distortion of lower symmetry was looked for, except any that an order of spins or orbitals brings, so the crystal may be unstable against one.", "The values with spin–orbit coupling rest on a further run, with no atom moved. All the others leave it out.", "The hull is built from a list of measured and predicted phases of these elements, in the same method. Most of those were relaxed by a learned potential and then loosely by DFT, which in a few left the potential's cell as it was.", "In our tests the cohesive energies of 22 transition metals missed by 0.4 eV per atom on average, and a compound carries its elements' errors in proportion.", "The states at the Fermi level are averaged over about 0.1 eV.", "A label such as Ta1 counts that element's sites, in the structure's order.", "The formation energy is relative to bcc Ta, hcp Ru and fcc Rh.", "Our list of phases has no other structure of this formula, so none was compared."], "structure": {"cell": {"a": 17.951, "b": 2.995, "c": 4.721, "beta": 93.8}, "sites": [["Ta", "4i", 0.0654, 0, 0.2675], ["Ta", "4i", 0.186, 0, 0.8702], ["Ru", "4i", 0.4421, 0, 0.239], ["Rh", "4i", 0.3139, 0, 0.6089]], "relaxed_in": "r²SCAN", "before_relaxation": {"source": "a calculated one from the Alexandria database", "space_group": "C2/m", "cell": {"a": 18.172, "b": 2.987, "c": 4.762, "beta": 93.24}, "sites": [["Ta", "4i", 0.065, 0, 0.2635], ["Ta", "4i", 0.1851, 0, 0.8705], ["Ru", "4i", 0.4418, 0, 0.2416], ["Rh", "4i", 0.3125, 0, 0.6121]]}}, "values": {"formation_energy_eV_per_atom": -0.399, "energy_above_hull_meV_per_atom": 78, "cohesive_energy_eV_per_atom": 7.31, "band_gap_eV": 0.0, "states_at_fermi_level_per_eV_per_atom": 0.55, "unenhanced_sommerfeld_coefficient_mJ_per_K2_per_mol_of_atoms": 1.29, "density_g_per_cm3": 14.84, "volume_Å3_per_atom": 15.83, "magnetic_order": "none", "formation_energy_with_spin_orbit_eV_per_atom": -0.407, "band_gap_with_spin_orbit_eV": 0.0, "states_at_fermi_level_with_spin_orbit_per_eV_per_atom": 0.54, "dimensions_of_bonding": 3, "is_polar": false, "nearest_neighbours_Å": {"Ta–Rh": 2.67, "Ta–Ru": 2.67}, "neighbours": {"Ta1": "2 Rh at 2.67 Å, 6 Ru (2 at 2.67, 2 at 2.78 and 2 at 2.82 Å) and 6 Ta at 2.96 to 3.46 Å", "Ta2": "5 Rh (1 at 2.68, 2 at 2.71 and 2 at 2.88 Å), 2 Ru at 2.76 Å and 6 Ta (5 at 2.94 to 2.99 and 1 at 3.46 Å)", "Ru": "8 Ta at 2.67 to 2.82 Å, 1 Rh at 2.98 Å and 4 Ru (2 at 2.99, 1 at 3.12 and 1 at 3.17 Å)", "Rh": "7 Ta at 2.67 to 2.88 Å, 4 Rh (2 at 2.87 and 2 at 2.99 Å) and 1 Ru at 2.98 Å [cuboctahedron]"}, "lowest_mixture_of_other_formulas": [{"formula": "TaRu", "space_group": "P2/m", "share_of_atoms": 0.5, "formation_energy_eV_per_atom": -0.429, "structure_is_from": "our own calculations"}, {"formula": "TaRh2", "space_group": "I4_1/amd", "share_of_atoms": 0.3, "formation_energy_eV_per_atom": -0.633, "structure_is_from": "our own calculations"}, {"formula": "Ta3Rh", "space_group": "Pm-3n", "share_of_atoms": 0.2, "formation_energy_eV_per_atom": -0.364, "structure_is_by_analogy": true}], "energy_above_that_mixture_meV_per_atom": 78}, "notes_on_the_results": {"notes": ["No lower state came from starting with parallel or opposed spins."]}, "run_times": {"relaxation_and_ground_state": ["The learned potential PET-MAD, first guess at the structure, which DFT may not use (8 atoms): 18 s on 4 vCPUs (AMD EPYC).", "r²SCAN single point, 9 runs (8 atoms): from 10 s (288 k-points, light settings) to 55 s (288 k-points, spin-polarised, light settings) on 4 vCPUs (Intel Xeon), summing to 3.7 min.", "r²SCAN single point, 5 runs: from 14 s (8 atoms, 972 k-points) to 32 s (16 atoms, 144 k-points, spin-polarised, light settings) on 16 vCPUs (Intel Xeon), summing to 1.7 min.", "r²SCAN relaxation (8 atoms, 320 k-points, 9 steps): 17 s on 16 vCPUs (Intel Xeon).", "r²SCAN single point with band energies (8 atoms, 405 k-points, bands at 477 k-points): 30 s on 16 vCPUs (Intel Xeon).", "r²SCAN single point with density of states (8 atoms, 196 k-points, 1,568-point k-mesh for the density of states): 12 s on 16 vCPUs (Intel Xeon).", "r²SCAN+SOC single point with density of states (8 atoms, 196 k-points, 1,568-point k-mesh for the density of states): 44 s on 16 vCPUs (Intel Xeon).", "Together these used 71 vCPU-minutes."]}}